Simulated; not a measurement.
{"formula": "Y5ScAl6", "space_group": "Immm", "property": "optical response and colour of a metal", "method": {"name": "r²SCAN", "program": "dft", "known_error": "In our tests on 21 metals, its reflectance near 633 nm missed the measured one by 4 percentage points in the median, but by 19 to 28 in copper, TiN and AuAl₂, and in an earlier test by 38 in VN."}, "notes": ["The spectrum is that of independent particles, without local fields or spin–orbit coupling. The free electrons' damping isn't calculated, but taken as 0.1 eV. The transitions between bands are smeared by 0.1 eV, and their lifetimes, which would smooth peaks and dips, are left out.", "A reflectance is a flat surface's at normal incidence, and the colour is that of its mirror reflection in daylight. They and ε are means over polarisations. The film is free-standing and has that mean ε, and the sunlight is AM1.5G. The sphere is far smaller than the wavelength, and a value for a range is a mean over photon energy.", "The lowest plasmon is taken as the first energy at which ε₁ rises through zero with an ε₂ under 2, or under 5 if that zero is sharp. The strongest peak of energy loss can lie far higher. Over 8 eV ε₁ often grazes zero, so the plasmon can be many eV wide, and another zero could have counted. Its energy hasn't been tested against measurement."], "structure": {"cell": {"a": 5.06, "b": 7.077, "c": 15.17}, "sites": [["Y", "2a", 0, 0, 0], ["Y", "4i", 0, 0, 0.3262], ["Y", "4j", 0.5, 0, 0.1628], ["Sc", "2d", 0.5, 0, 0.5], ["Al", "4h", 0, 0.2259, 0.5], ["Al", "8l", 0, 0.2624, 0.1613]], "relaxed_in": "r²SCAN", "starting_structure": "a calculated one from the Alexandria database"}, "values": {"unscreened_plasma_energy_of_free_electrons_eV": 3.38, "least_unscreened_plasma_energy_over_polarisations_eV": 3.29, "polarisation_of_plasmon_and_onset": "none, as they are those of the mean ε", "lowest_plasmon_eV": 13.76, "interband_onset_eV": null, "reflectance_percent": {"450 nm": 59, "550 nm": 61, "633 nm": 60, "650 nm": 60}, "permittivity_at_633_nm": {"ε1": -0.51, "ε2": 30}, "interband_ε2": {"0.5 eV": 6.7, "0.75 eV": 13, "1 eV": 18, "1.25 eV": 31, "1.5 eV": 37, "2 eV": 29, "3 eV": 15, "5 eV": 4.6}, "plasmonic_quality_−ε1/ε2_at_633_nm": 0.02, "colour_CIELAB": {"L*": 82, "a*": -1, "b*": 1, "C*": 1}, "sunlight_absorbed_by_an_opaque_piece_percent": 42, "daylight_through_a_10_nm_film_percent": 16, "width_of_hyperbolic_range_eV": 0.0, "absorption_of_a_small_sphere_in_water_um2_per_um3": {"400 to 700 nm": 12, "700 to 1350 nm": 3.0}, "mean_interband_ε2_from_800_to_2500_nm": 22}, "ground_state": {"method": "r²SCAN", "program": "dft", "energy_above_hull_meV_per_atom": 49, "magnetic_order": "none"}, "notes_on_the_results": {"notes": ["The free electrons' plasma energy is 3.38 eV (3.4 along a, 3.4 along b and 3.3 along c). The mean ε₁ first rises through zero at 0.60 eV, but with an ε₂ of 14 that is too damped to count as a plasmon. The lowest zero that is sharp, or has little loss, is the plasmon at 13.76 eV.", "Up to 8 eV, the mean ε₂ of the transitions between bands has local peaks of 38 at 1.6 eV and 6.3 at 6.6 eV. It is already over 1 at 0.3 eV, the lowest energy that is looked at, so no onset is given. A clear window, in which it stays under 1 just above the plasmon, is looked for only where the plasmon lies under 5 eV.", "At 633 nm, by axis, ε is 0.58 + 30i along a, −1.2 + 31i along b and −0.94 + 29i along c.", "The absorption of a small sphere of it in water has no strong, clear peak between 0.5 and 5 eV, but rises to 116 μm² per μm³ by 5 eV. The sphere's plasmon needs ε₁ near −3.5 and a small ε₂.", "From 1.88 eV to 1.99 eV, ε₁ is negative for one polarisation and positive for another. But to count as hyperbolic it has to be larger in size than ε₂ in both, and no such range is 0.05 eV wide. Within that stretch it comes nearest at 1.94 eV, where ε is 0.85 + 30i along a, −0.81 + 32i along b and −0.76 + 30i along c."]}, "run_times": {"this_property": ["r²SCAN single point with independent-particle optics (12 atoms, 240 k-points, 120-point k-mesh for the optics, 150 bands, k·p interpolation between the k-points): 1.8 min on 4 vCPUs (AMD EPYC)."]}}